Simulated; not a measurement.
{"formula": "Mn2RhIr6", "space_group": "C2/m", "property": "electric field gradients and quadrupole couplings", "method": {"name": "r²SCAN", "program": "dft", "known_error": "These runs use the DFT code's usual PAW data, as the ground state did."}, "notes": ["The gradients are for atoms at rest. Vzz is the tensor's principal value of largest size. A coupling is the size of eQVzz/h, for the isotope's tabulated quadrupole moment Q (Stone, IAEA, INDC(NDS)-0833, 2021). A site's number counts its element's sites in the structure's order.", "Spin–orbit coupling is left out, which can move the gradients at and beside Ir. In our tests it moved some heavy elements' by next to nothing, and Bi's in Bi₂Se₃ by over half.", "The gradients are those of the magnetic state, whose order, uneven filling of the orbitals or slight distortion can give a site a gradient or an asymmetry that the structure's symmetry forbids. Where it makes a site's atoms differ, the largest is given. An NQR line leaves out the hyperfine field of that order, which would split it.", "The remaining notes are on the crystal's structure and ground state.", "r²SCAN can give a metal moments that are too large, or that the real one lacks, and can choose the wrong order."], "caution": "Some of these results are doubtful; see the notes after them.", "values": {"sites": {"Mn": {"Vzz_1e21_V_per_m2": 0.92, "asymmetry": 0.37, "isotope": "55Mn", "quadrupole_coupling_size_MHz": 7.32, "highest_NQR_line_MHz": 2.14}, "Rh": {"Vzz_1e21_V_per_m2": 1.63, "asymmetry": 0.74}, "Ir1": {"Vzz_1e21_V_per_m2": 3.55, "asymmetry": 0.33, "Vzz_axis": "along b", "isotope": "191Ir", "quadrupole_coupling_size_MHz": 70.1, "highest_NQR_line_MHz": 35.7}, "Ir2": {"Vzz_1e21_V_per_m2": 4.79, "asymmetry": 0.59, "Vzz_axis": "at 32° to its shortest bond (to Ir)", "isotope": "191Ir", "quadrupole_coupling_size_MHz": 94.5, "highest_NQR_line_MHz": 49.9}, "Ir3": {"Vzz_1e21_V_per_m2": 3.25, "asymmetry": 0.26, "Vzz_axis": "along its bonds to Ir and Mn", "isotope": "191Ir", "quadrupole_coupling_size_MHz": 64.2, "highest_NQR_line_MHz": 32.5}}}, "structure": {"cell": {"a": 11.518, "b": 3.802, "c": 6.067, "beta": 108.76}, "sites": [["Mn", "4i", 0.4446, 0, 0.6712], ["Rh", "2a", 0, 0, 0], ["Ir", "4i", 0.1097, 0, 0.6592], ["Ir", "4i", 0.2229, 0, 0.3295], ["Ir", "4i", 0.3319, 0, 0.003]], "relaxed_in": "r²SCAN", "starting_structure": "a calculated one from the Alexandria database"}, "ground_state": {"method": "r²SCAN", "program": "dft", "energy_above_hull_meV_per_atom": 27, "magnetic_order": "antiferromagnetic"}, "notes_on_the_results": {"notes": ["By Löwdin's projections in the DFT code, Ir1's d orbitals hold 7.93 electrons, and dxy + dx²−y² − (dxz + dyz)/2 − dz² is −0.06, with z along the axis of Vzz; Ir2's d orbitals hold 7.91 electrons, and dxy + dx²−y² − (dxz + dyz)/2 − dz² is +0.04, with z along the axis of Vzz; Ir3's d orbitals hold 7.91 electrons, and dxy + dx²−y² − (dxz + dyz)/2 − dz² is +0.02, with z along the axis of Vzz. These counts move charge from anions to cations, so they compare only between sites with like neighbours, and to about 0.03 electron. A positive imbalance makes Vzz more positive, but uneven p orbitals, which aren't counted, often outweigh it.", "The gradient at Ir1, Ir2 and Ir3 is less sure than the known error says.", "At Mn and Rh, a coarser mesh of k-points may change the gradient by up to a quarter, or by 0.04 × 10²¹ V/m² where it is small."]}, "run_times": {"this_property": ["r²SCAN single point with electric field gradients (18 atoms, 864 k-points, spin-polarised): 2.2 min on 16 vCPUs (Intel Xeon).", "r²SCAN single point with electric field gradients on a coarser k-mesh as a check (18 atoms, 432 k-points, spin-polarised): 2.0 min on 16 vCPUs (Intel Xeon).", "r²SCAN single point (18 atoms, 432 k-points, spin-polarised): 2.9 min on 16 vCPUs (AMD EPYC).", "Together these used 1.9 vCPU-hours."]}}